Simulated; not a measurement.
{"formula": "SrCaSi", "space_group": "Pnma", "property": "point defect", "of": {"defect": "interstitial H"}, "method": {"name": "HSE06 supercell at one k-point, with the atoms held where r²SCAN left them after a search in PBEsol, and corrected for its size", "program": "VASP 6.6.1, with our DFT code for the band gap and the permittivities, and pydefect 0.10.1 for the correction", "known_error": "Hydrogen's levels were 0.09 eV from measured ones on average in eight semiconductors."}, "notes": ["Charges from +1 to −1 were calculated, in a supercell of 48 atoms whose images lie 12.2 Å apart. There, at one mean-value k-point, away from Γ, VASP relaxed eleven defect structures with PBEsol, and then, with r²SCAN, the best at each charge that the defect held. A relaxation stops, often at its first step in the second functional, once it is predicted to gain under 4 meV more in the first or 8 meV in the second, and that gain is counted. One that runs out of steps may have up to 50 meV left. The size correction (after Kumagai and Oba) uses a static permittivity of 23 to 26 by axis.", "Only its likeliest places were calculated, so a lower one may have been missed. Only the nearest neighbours are listed, so longer bonds may be left out."], "caution": "Some of these results are doubtful; see the notes after them.", "values": {"host_band_gap_eV": 0.86, "stable_charges": null, "transition_levels": [{"charges": "+1/-1", "above_valence_band_eV": null, "below_conduction_band_eV": null}]}, "structure": {"cell": {"a": 8.098, "b": 4.933, "c": 9.097}, "sites": [["Sr", "4c", 0.0222, 0.25, 0.1794], ["Ca", "4c", 0.1475, 0.25, 0.5744], ["Si", "4c", 0.2681, 0.25, 0.895]], "relaxed_in": "r²SCAN", "starting_structure": "a measured one from the Crystallography Open Database"}, "ground_state": {"method": "r²SCAN", "program": "our DFT code", "energy_above_hull_meV_per_atom": 0, "magnetic_order": "none"}, "notes_on_the_results": {"notes": ["VASP then ran HSE06 on three of the defect's structures and on the perfect cell, with the atoms held. Those are the states that were stable in r²SCAN or might become so, and the hybrid hasn't tested any other charge. The valence-band top is the perfect cell's highest level, moved by r²SCAN's step from its k-point to the true top, and the gap of 0.9 eV is HSE06's by our DFT code.", "As the Fermi level rises through the gap, the defect's charge seems to go from +1 to −1. (+1/−1) isn't settled: at a charge of 0, not every starting structure settled in the search for a distortion that traps its electron. Whatever that state's energy, the charges +1 and −1 cross 0.50 eV above the valence-band top and 0.36 eV below the conduction-band bottom, so the donor level is at least that deep. The charge of −1 may not be stable at all, since the state at a charge of 0 may lie lower.", "Counting from the valence-band top, the study from r²SCAN's energies, in the same gap, has (+1/−1) unsettled at 0.46 eV.", "At a charge of +1, it has 1 Si at 1.58 Å. At a charge of −1, it has 1 Ca at 2.14 Å and 3 Sr at 2.33 to 2.44 Å.", "Not every starting structure settled in the search for a distortion that traps an electron at a charge of +1, so a lower state at a charge of 0 may have been missed.", "These further numbers aren't settled. By HSE06's own states, at +1, 0 and −1, (+1/0) lies 0.13 eV inside the conduction band.", "The remaining notes are on the crystal's structure and ground state.", "At its size, the gap in r²SCAN is typically 20 to 40% too narrow, by our tests, and can be under half the real one."]}, "run_times": {"this_property": ["Our DFT code, r²SCAN single point (12 atoms, 45 k-points): 8 s on 4 vCPUs (AMD EPYC).", "Our DFT code, HSE06 single point with band energies (12 atoms, 54 k-points, bands at 3 k-points): 2.5 min on 16 vCPUs (AMD EPYC).", "Our DFT code, r²SCAN single point with band energies (12 atoms, 54 k-points, bands at 4 k-points): 9 s on 4 vCPUs (AMD EPYC).", "Our DFT code, r²SCAN DFPT Γ-point phonons, permittivity and Born charges with their ground state (12 atoms, 108 k-points, 500-point k-mesh for the density and further k-points of its own for the field's response): 2.3 min on 16 vCPUs (AMD EPYC).", "pydefect, finite-size charge corrections, 13 runs: 2 to 3 s each on 4 vCPUs (AMD EPYC), summing to 28 s.", "Its runs, timed or not, include those on the perfect crystal, and the semilocal search for the defect's structures."]}}